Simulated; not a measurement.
{"formula": "NpBeP", "space_group": "P6_3/mmc", "property": "electric field gradients and quadrupole couplings", "method": {"name": "r²SCAN", "program": "dft", "known_error": "In our tests on 74 crystals, none a known magnet or with a U, 83 quadrupole couplings lay typically 10% from the measured ones, but small ones can be far off, and in four salts with nearly degenerate d orbitals Fe's Mössbauer splittings were mostly 1.6 to 3 times too large."}, "notes": ["The gradients are for atoms at rest. Vzz is the tensor's principal value of largest size. A coupling is the size of eQVzz/h, for the isotope's tabulated quadrupole moment Q (Stone, IAEA, INDC(NDS)-0833, 2021).", "Spin–orbit coupling is left out, which can move the gradients at and beside Np. In our tests it moved some heavy elements' by next to nothing, and Bi's in Bi₂Se₃ by over half.", "The gradients are those of the magnetic state, whose order, uneven filling of the orbitals or slight distortion can give a site a gradient or an asymmetry that the structure's symmetry forbids. Where it makes a site's atoms differ, the largest is given. An NQR line leaves out the hyperfine field of that order, which would split it.", "The remaining notes are on the crystal's structure and ground state.", "A partly filled 5f shell has several states in r²SCAN, and a calculation can end in one that is up to 0.1 eV per atom above the lowest, with another gap and another ranking of the magnetic orders. In our tests, r²SCAN's volumes for metals with moments on uranium, plutonium or americium ran from 6% too small to 15% too large.", "The ground state's moments on neptunium are the spins alone, without the orbital moments that spin–orbit coupling brings. The real moments on neptunium, and their order, may be quite different, and in many such metals they vanish.", "DFT can miss strong correlation in the 5f bands of neptunium, so the real states at the Fermi level may be quite different.", "r²SCAN can give a metal moments that are too large, or that the real one lacks, and can choose the wrong order."], "caution": "Some of these results are doubtful; see the notes after them.", "values": {"sites": {"Np": {"Vzz_1e21_V_per_m2": null}, "Be": {"Vzz_1e21_V_per_m2": -0.22, "asymmetry": 0.06, "Vzz_axis": "along c", "isotope": "9Be", "quadrupole_coupling_size_MHz": 0.278, "highest_NQR_line_MHz": 0.139}, "P": {"Vzz_1e21_V_per_m2": -0.94, "asymmetry": 0.38}}}, "structure": {"cell": {"a": 3.708, "c": 8.37}, "sites": [["Np", "2a", 0, 0, 0], ["Be", "2c", "1/3", "2/3", 0.25], ["P", "2d", "1/3", "2/3", 0.75]], "relaxed_in": "r²SCAN", "starting_structure": "a calculated one from the Open Quantum Materials Database"}, "ground_state": {"method": "r²SCAN", "program": "dft", "energy_above_hull_meV_per_atom": 35, "magnetic_order": "antiferromagnetic"}, "notes_on_the_results": {"notes": ["In 10²¹ V/m², Vzz comes out as −2.64 (asymmetry 0.42) at Np. That isn't given as a value, since the f shell may be partly filled, and this calculation can't be relied on for which of its orbitals are filled.", "At P, a coarser mesh of k-points may change the gradient by up to a quarter, or by 0.04 × 10²¹ V/m² where it is small.", "The remaining notes are on the crystal's structure and ground state.", "In its magnetic order, a distortion strains the crystal by up to 0.6%, which is averaged out in the structure that is given."]}, "run_times": {"this_property": ["r²SCAN single point with electric field gradients, 2 runs (12 atoms, spin-polarised): 89 s (440 k-points) and 2.7 min (900 k-points) on 16 vCPUs (Intel Xeon)."]}}